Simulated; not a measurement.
{"formula": "CoSnBr6", "space_group": "C2/c", "property": "orbital make-up of the electronic states", "method": {"name": "r²SCAN+U+rVV10 (U = 2.3 eV on Co), with Löwdin's projections of the states", "program": "our DFT code", "known_error": "In our tests on eleven compounds of Cr to Ni, VASP's U, which acts on other orbitals than our DFT code's, gave the d states 1 to 9 points more of the valence edge, in one made the lowest empty state another band's, and moved the d states' centre up by up to 0.4 eV and the anion's p down by up to 0.6 in the five where those were compared, while another choice of orbitals often changes a share by 10 to 60% of itself."}, "notes": ["Our DFT code projects the states on free atoms' orbitals, made orthogonal by Löwdin's method, and our own script averages over energy, so counts and shares are approximate.", "A shell's centre is the mean energy of the middle 80% of its filled states, over all its element's atoms, and its marks are the means around their 10% and 90% points. Its count includes its share of the bonds, so a formally empty shell has one too.", "Energies are from the valence-band top, and states are counted down to −12 eV, or −17 for Sn 5s, Sn 5p and Br 4p. A shell may have gaps between its marks, so its centre is a mean and needn't be a level. Weight in a distant band can pull a mark far out, and the centre too.", "The U lowers the filled states of the shell that it acts on and raises the empty ones, so these figures depend on its size.", "The shares of the highest filled and the lowest empty state are means over any states that are degenerate with them. Those within 0.3 eV can differ, since a flatter band nearby can outweigh that state.", "The rest of the states lies in shells that aren't named, such as most elements' outer s, or in no orbital, as between the atoms. Most metals' empty p shells aren't projected on, so their neighbours' counts and shares take in part of that weight.", "These states are calculated without spin–orbit coupling, which would split Br 4p and Sn 5p.", "The remaining notes are on the crystal's structure and ground state.", "The crystal's structure is within 0.1 Å of space group P-31c.", "In our tests on five chlorides and bromides, the gap in r²SCAN with a U was up to 1.5 eV too narrow.", "r²SCAN+U+rVV10 can choose the wrong magnetic order, or give one to a crystal that really has none.", "With a U, an order of the d orbitals can distort a crystal far more than it really does."], "caution": "The crystal's structure or ground state is in some doubt; see the notes after the results.", "values": {"filled_shells": {"Co 3d": {"electrons_per_atom": 7.3, "centre_eV": -3.24, "lower_mark_eV": -4.8, "upper_mark_eV": -0.8}, "Sn 5s": {"electrons_per_atom": 1.2, "centre_eV": -7.54, "lower_mark_eV": -14.7, "upper_mark_eV": -6.2}, "Sn 5p": {"electrons_per_atom": 1.9, "centre_eV": null, "lower_mark_eV": null, "upper_mark_eV": -2.3}, "Br 4p": {"electrons_per_atom": 5.4, "centre_eV": -1.66, "lower_mark_eV": -3.8, "upper_mark_eV": -0.3}}, "shares_within_0.3_eV_of_the_valence_band_top_percent": {"Br 4p": 89, "Co 3d": 10, "the rest": 1}, "shares_within_0.3_eV_of_the_conduction_band_bottom_percent": {"Br 4p": 52, "Sn 5s": 34, "Co 3d": 10, "the rest": 4}, "shares_of_the_highest_filled_state_percent": {"Br 4p": 90, "Co 3d": 9}, "shares_of_the_lowest_empty_state_percent": {"Br 4p": 41, "Co 3d": 28, "Sn 5s": 27, "the rest": 4}}, "structure": {"cell": {"a": 6.527, "b": 11.377, "c": 12.416, "beta": 90.37}, "sites": [["Co", "4e", 0, 0.0005, 0.25], ["Sn", "4e", 0, 0.3334, 0.25], ["Br", "8f", 0.149, 0.1656, 0.3723], ["Br", "8f", 0.1721, 0.1582, 0.8709], ["Br", "8f", 0.177, 0.4934, 0.3713]], "relaxed_in": "r²SCAN+U+rVV10 (U = 2.3 eV on Co)", "starting_structure": "a calculated one, made by putting other elements into a structure from the Materials Project or the Crystallography Open Database and relaxing it with the learned potential PET-OMat"}, "ground_state": {"method": "r²SCAN+U+rVV10", "program": "our DFT code", "energy_above_hull_meV_per_atom": 0, "magnetic_order": "antiferromagnetic"}, "notes_on_the_results": {"notes": ["Part of Sn 5p lies far down, among the s bands, which pull its lower mark down to −14.2 eV, and can pull its centre too, which comes out at −6.13 eV, so neither is given as a value.", "The remaining notes are on the crystal's structure and ground state.", "The crystal's relaxation began in space group P-31c with 16 atoms in the primitive cell, and didn't keep that symmetry.", "The electrons with a U may settle in several states, and this is the lowest that a search found in this cell."]}, "run_times": {"this_property": ["Our DFT code, r²SCAN+U+rVV10 single point with density of states (16 atoms, 75 k-points, 500-point k-mesh for the density of states, spin-polarised): 6.4 min on 16 vCPUs (Intel Xeon)."]}}